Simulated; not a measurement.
{"formula": "TlHSeO4", "space_group": "P2_1/m", "property": "band gap", "method": {"name": "HSE06, without phonons or spin–orbit coupling, but for the values that name the coupling", "program": "dft", "known_error": "In our tests on crystals other than halides to which it gave 4 to 6 eV, HSE06 missed 14 measured band gaps by 0.4 eV on average, nearly always too narrow, and 28 edges of absorption by as much, either way."}, "notes": ["HSE06's band edges were sought on its k-mesh, at points where the ground state's bands lie at or near their edges, and where its own levels pointed to a narrower gap. So a place that symmetry doesn't fix is usually taken from those bands, and is only rough.", "The change that spin–orbit coupling makes to the gap is from HSE06 made self-consistent with it.", "Coordinates of k are in the reciprocal axes of the conventional cell."], "caution": "The crystal's structure or ground state is in some doubt; see the notes after the results.", "structure": {"cell": {"a": 5.386, "b": 5.859, "c": 6.931, "beta": 99.97}, "sites": [["Tl", "2e", 0.5012, 0.25, 0.7155], ["H", "2a", 0, 0, 0], ["Se", "2e", 0.9853, 0.25, 0.273], ["O", "2e", 0.2932, 0.25, 0.3181], ["O", "2e", 0.8501, 0.25, 0.4631], ["O", "4f", 0.1162, 0.5221, 0.8674]], "relaxed_in": "r²SCAN", "starting_structure": "a calculated one, made by putting other elements into a structure from the Materials Project or the Crystallography Open Database and relaxing it with the learned potential PET-OMat"}, "values": {"band_gap_eV": 5.1, "gap_type": "indirect, but nearly direct", "valence_top_at": "near k = (0, 0.42, 0.5)", "conduction_bottom_at": "zone-boundary point k = (0.5, 0, 0)", "least_direct_gap_eV": 5.13, "least_direct_gap_at": "near k = (0, 0.42, 0.5)", "band_gap_with_spin_orbit_eV": 4.98, "gap_type_with_spin_orbit": "direct, or nearly so", "least_direct_gap_with_spin_orbit_eV": 4.98}, "ground_state": {"method": "r²SCAN", "program": "dft", "energy_above_hull_meV_per_atom": 27, "band_gap_eV": 4.24, "band_gap_with_spin_orbit_eV": 4.14, "magnetic_order": "none"}, "notes_on_the_results": {"notes": ["The remaining notes are on the crystal's structure and ground state.", "Another structure of this formula, one built by analogy with a form of GaHSeO₄, in space group Pnma, lies 23 meV per atom below the crystal."]}, "run_times": {"this_property": ["HSE06 single point with band energies, 2 runs (14 atoms): 5 s (3×3×3 k-mesh, bands at 2 k-points) and 16 s (24 k-points, bands at 7 k-points) on 16 vCPUs.", "HSE06+SOC single point with band energies (14 atoms, 3×3×3 k-mesh, bands at 2 k-points): 1.8 min on 16 vCPUs (Intel Xeon).", "Together these used 34 vCPU-minutes."]}}